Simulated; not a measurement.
{"kind": "the pinning of a ferroelectric domain wall by a point defect", "material": "ZnO", "phase": "wurtzite (P6₃mc), whose non-polar parent has flat hexagonal layers. That phase is assumed, and needn't be the stable one, nor switch in practice", "condition": "on its own relaxed lattice", "wall": "180° wall on (21-30), an IDB* with a kink every 2½ cells, whose step moves those kinks", "defect": "Mg in place of Zn, neutral", "site": "at (0.333, 0.667, 0) of the non-polar parent's cell", "method": "Plane-wave PAW DFT at 0 K, with no applied field and no zero-point energy, in our DFT code, whose builds are named with the runs below. The main method is r²SCAN+rVV10, on whose forces the structures were relaxed. The periodic cell has 216 sites and two walls, and is 29 Å long. Its vectors are held at the clean cell's, midway through a step. The defect repeats every 8.5 Å along the wall, one to 89 Å², and every energy is for that area. One wall was put at 8 places, 1.1 Å apart. At each, the defect began on its own site, wherever the switching had carried that, and its diffusion wasn't searched. Deep in a domain the defect lies 8.8 Å or more from either wall. Each time DFT relaxed it, the learned potential PET-MAD then relaxed 11 shaken copies, and DFT tried the lowest other forms that it found, and those from the wall's other places, if any. A wall's stated distance leaves out any slide or lean of under a fifth of a step. At its lowest place, the host's moves and any empty site count from a clean cell whose wall lies only about there, which can shift them by 0.1 Å or more. A climbing elastic band joins each place to the next. It began on the clean wall's path, and on another too where PET-MAD found a lower one from other orders of the moving rows. The values in r²SCAN, PBEsol, LDA and HSE06 are single points on the main method's structures, stretched to each one's own lattice, which tend to agree better than separate relaxations would. Our DFT code's energies are on a shifted 2×2×1 k-mesh, at a cutoff of 540 eV (510 in HSE06). Its search for lower electronic states was on for each of those points, which were closed shells, without spin.", "numerical_checks": "For 55 cases in AlN, GaN and ZnO, a cell of 1.5 or 2 times the area, with longer columns, changed 54 bindings by 0.012 eV on average (7% of their mean size, and 0.15 eV at most, though some under 0.04 eV rose by half or more), and one by 0.22 eV, or 46% (GaN's N vacancy with a charge of +3, which took another form in the wider cell). But the barrier through the defect, less the clean wall's, fell in 46 of the 47 that have one, on average by about 100% of its mean size, and in nine enough to change its sign. For three defects in PbTiO₃, at 2.25 times the area, those two changes were 27% and 87%. For six at HfO₂'s Pbca wall, at twice the area, they were 7% and 104%, and for a charged vacancy the second changed sign. At another of HfO₂'s (010) walls three bindings fell by 8 to 38%, most for a charged vacancy that had held the wall partway through a step. So barriers, and such bindings, hold only for the cell that is named. Other walls of fluorites, and the niobates, hadn't been compared so. In 16 cases VASP's bindings on the same structures differed by 4% on average. Three times as many shaken copies changed none of 15 defects in AlN, HfO₂ and PbTiO₃ by over 1 meV, but shakes can miss a lower form altogether. Only fluorites can have had such starts, and the method says if they did. ", "series": ["The 180° wall on (21-30), an IDB* with a kink every 2½ cells, whose step moves those kinks, in ZnO, on its own relaxed lattice, with a defect at (0.333, 0.667, 0) of the non-polar parent's cell, in a supercell of 216 sites, changing the defect"], "lab_check": "No measured barrier or binding energy was found, nor any directly measured wall energy, so those are unchecked. The main method met five of six marks on walls' structure and gap, which were set beforehand. At GaN's (10-10) wall one domain's Ga layers lie 7.5 pm along c from the other's N layers, against a measured 8 ± 1 (7% less), and the wall expands by 4.7 pm, against 0 ± 4, which is the miss (1.7% of the planes' spacing; Labat et al., doi:10.1021/acsnano.5b03857). That plane is lower than (11-20), as is seen. The gap there is unchanged within 0.4%, where luminescence suggests a fall of 0.55% (arXiv:1607.04036). That met its mark only barely, so small changes of a gap shouldn't be trusted. In GaN with 31% Sc, the steps between facing columns are 2% larger for the metals, and 15% smaller for N, than those imaged in a film that its authors modelled at that share (arXiv:2312.08645).", "frame": "The wall lies in the xy plane, with the domain A above it and B below, and a step moves it upwards, so that B grows. From the non-polar parent, A's cations are shifted against its anions towards +x, and B's towards −x, and at a 90° wall both towards +z as well. A row is a line of atoms along x.", "meanings": "The binding energy is how far the lowest of the wall's places lies below the defect deep in the domain that it prefers. It's about zero or negative for a defect that repels the wall. The highest climb is the largest rise from any place to a later one as the wall passes, where steps beyond those calculated are taken to have the clean barrier.", "binding_energy_eV": {"r²SCAN+rVV10": 0.018, "r²SCAN": 0.017, "PBEsol": 0.013, "LDA": 0.013, "HSE06": 0.014}, "energy_deep_in_B_less_that_deep_in_A_eV": {"r²SCAN+rVV10": 0.0, "r²SCAN": 0.0, "PBEsol": 0.001, "LDA": 0.001, "HSE06": 0.0}, "clean_wall's_barrier_eV": {"r²SCAN+rVV10": 0.491, "r²SCAN": 0.486, "PBEsol": 0.482, "LDA": 0.524, "HSE06": 0.486}, "barrier_of_the_step_through_the_defect_upwards_and_downwards_eV": {"r²SCAN+rVV10": [0.501, 0.501], "r²SCAN": [0.495, 0.496], "PBEsol": [0.484, 0.484], "LDA": [0.523, 0.524], "HSE06": [0.494, 0.495]}, "highest_climb_to_pass_the_defect_upwards_and_downwards_eV": {"r²SCAN+rVV10": [0.51, 0.51], "r²SCAN": [0.504, 0.505], "PBEsol": [0.495, 0.494], "LDA": [0.538, 0.537], "HSE06": [0.5, 0.502]}, "agreement": "Every method puts the defect's binding energy to the wall within 0.02 of zero. Every method puts the barrier of the step through the defect, as the mean of its two directions, less the clean wall's within 0.02 of zero. Every method puts the highest climb to pass the defect, in the harder direction, less the clean wall's barrier within 0.02 of zero.", "as_the_wall_passes": {"states": ["defect deep in A", "wall 3.5 Å below the defect", "top of band 1", "wall 2.5 Å below the defect", "top of band 2", "wall 1.4 Å below the defect", "top of band 3", "wall 0.3 Å below the defect", "top of band 4", "wall 0.7 Å above the defect", "top of band 5", "wall 1.8 Å above the defect", "top of band 6", "wall 2.8 Å above the defect", "top of band 7", "wall 3.9 Å above the defect", "defect deep in B"], "energies_eV": {"r²SCAN+rVV10": [0.0, -0.002, 0.483, -0.013, 0.484, -0.006, 0.483, -0.009, 0.491, -0.01, 0.468, -0.018, 0.474, -0.013, 0.48, -0.001, 0.0], "r²SCAN": [0.0, -0.001, 0.479, -0.012, 0.481, -0.005, 0.48, -0.007, 0.488, -0.008, 0.466, -0.017, 0.47, -0.012, 0.476, -0.001, 0.0], "PBEsol": [0.0, -0.002, 0.473, -0.01, 0.476, -0.006, 0.473, -0.007, 0.477, -0.007, 0.465, -0.013, 0.469, -0.009, 0.472, -0.001, 0.001], "LDA": [0.0, -0.002, 0.516, -0.01, 0.516, -0.011, 0.51, -0.012, 0.511, -0.013, 0.506, -0.012, 0.512, -0.009, 0.514, -0.001, 0.001], "HSE06": [0.0, -0.001, 0.479, -0.011, 0.48, -0.005, 0.479, -0.006, 0.488, -0.007, 0.468, -0.015, 0.471, -0.01, 0.476, -0.001, 0.0]}}, "in_r²SCAN+rVV10": {"clean_wall_energy_mJ_per_m2": 209, "single_domain": {"lattice_Å": {"a": 3.226, "c": 5.195}, "change_of_polarisation_as_the_wall_passes_by_Berry_phases_µC_per_cm2": 170.3}, "deep_in_A": {"Mg in place of Zn": {"distances_to_the_nearest_counter_ions_Å": [1.96, 1.96, 1.96, 1.96, 3.2], "Bader_charge": 1.74}, "furthest_move_of_a_host_atom": "O, by 0.02 Å"}, "deep_in_B": {"Mg in place of Zn": {"distances_to_the_nearest_counter_ions_Å": [1.96, 1.96, 1.96, 1.96, 3.19], "Bader_charge": 1.74}, "furthest_move_of_a_host_atom": "O, by 0.02 Å"}, "at_the_lowest_of_the_wall's_places": {"Mg in place of Zn": {"distances_to_the_nearest_counter_ions_Å": [1.94, 1.94, 1.96, 1.96, 3.2], "Bader_charge": 1.74}, "furthest_move_of_a_host_atom": "O, by 0.02 Å"}}, "from_the_last_filled_level_to_the_first_empty_one_on_the_k-mesh_deep_in_A_deep_in_B_and_at_the_lowest_place_eV": {"r²SCAN+rVV10": [2.11, 2.11, 2.11], "HSE06": [3.36, 3.36, 3.36], "with_the_walls_and_no_defect": {"r²SCAN+rVV10": 2.1, "HSE06": 3.34}}, "structure_in_r²SCAN+rVV10": {"about": "The atoms within 3.9 Å of the defect at the lowest of the wall's places, in Å from it.", "atoms": ["Mg 0.000 0.000 0.000", "O 0.597 1.817 0.320", "O 0.599 -1.214 1.392", "O -1.960 -0.009 -0.014", "O 0.608 -0.612 -1.762", "Zn -2.580 1.809 0.301", "Zn -2.574 -1.231 1.376", "Zn 0.035 -3.025 1.034", "Zn 2.578 -0.623 -1.786", "O 3.202 -0.010 -0.016", "Zn 2.622 1.824 0.304", "Zn -2.615 -0.618 -1.770", "Zn 2.628 -1.240 1.389", "Zn -0.003 3.049 -1.060", "Zn -0.008 0.601 -3.178", "Zn -0.010 -2.437 -2.133", "Zn 0.637 2.443 2.177", "Zn 0.643 -0.617 3.260", "O 0.049 1.213 3.575", "O 0.616 -3.657 -0.719", "O -1.998 -3.044 1.030", "O 0.612 2.436 -2.831", "O -1.979 3.044 -1.078", "O -1.983 0.603 -3.177", "O -1.984 -2.444 -2.127"]}, "run_times": ["r²SCAN+rVV10 relaxation of the unit cell in our DFT code, with starts or steps proposed by the learned potential PET-MAD, and its Berry phases (4 atoms): 22 s on 8 vCPUs (AMD EPYC).", "r²SCAN+rVV10 relaxations and elastic bands of a clean wall in our DFT code, with starts or steps proposed by the learned potential PET-MAD (108 atoms): 1,025 s on 8 vCPUs (AMD EPYC).", "r²SCAN+rVV10 single points in our DFT code, with a search for lower electronic states (108 atoms): 145 s on 8 vCPUs (AMD EPYC).", "r²SCAN+rVV10 relaxations and elastic bands of the clean wall in the defect's cell, in our DFT code, with starts or steps proposed by the learned potential PET-MAD (216 atoms): 2,469 s on 32 vCPUs (AMD EPYC).", "r²SCAN+rVV10 relaxations of the defect with the wall at one place, in our DFT code, with starts or steps proposed by the learned potential PET-MAD, 10 runs (216 atoms): 171 to 400 s each on 16 vCPUs (AMD EPYC, Intel Xeon).", "r²SCAN+rVV10 relaxations in our DFT code, where the defect's forms at the wall's places differed, from each other's: 4 s on 16 vCPUs (AMD EPYC).", "r²SCAN+rVV10 elastic bands of one step of the wall, in our DFT code, with starts or steps proposed by the learned potential PET-MAD, 7 runs (216 atoms): 821 to 1,811 s each on 16 vCPUs (AMD EPYC).", "r²SCAN+rVV10 single points in our DFT code, with a search for lower electronic states, 2 runs (216 atoms): 410 to 2,036 s each on 16 vCPUs (AMD EPYC, Intel Xeon 6975P-C).", "r²SCAN relaxation of the unit cell in our DFT code, with starts or steps proposed by the learned potential PET-MAD, and its Berry phases (4 atoms): 23 s on 8 vCPUs (AMD EPYC).", "r²SCAN single points in our DFT code, with a search for lower electronic states, 2 runs (216 atoms): 437 to 2,238 s each on 16 vCPUs (AMD EPYC, AMD EPYC 9755).", "PBEsol relaxation of the unit cell in our DFT code, with starts or steps proposed by the learned potential PET-MAD, and its Berry phases (4 atoms): 19 s on 8 vCPUs (AMD EPYC).", "PBEsol single points in our DFT code, with a search for lower electronic states, 2 runs (216 atoms): 432 to 2,148 s each on 16 vCPUs (Intel Xeon).", "LDA relaxation of the unit cell in our DFT code, with starts or steps proposed by the learned potential PET-MAD, and its Berry phases (4 atoms): 22 s on 8 vCPUs (AMD EPYC).", "LDA single points in our DFT code, with a search for lower electronic states, 2 runs (216 atoms): 385 to 776 s each on 16 vCPUs (AMD EPYC).", "HSE06 relaxation of the unit cell in our DFT code, with starts or steps proposed by the learned potential PET-MAD (4 atoms): 25 s on 8 vCPUs (AMD EPYC).", "HSE06 single points in our DFT code, with a search for lower electronic states, 2 runs (216 atoms): 5,694 to 18,646 s each on 32 vCPUs (AMD EPYC, Intel Xeon)."]}